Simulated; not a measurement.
{"formula": "ZnO", "space_group": "P6_3mc", "property": "electric field gradients and quadrupole couplings", "method": {"name": "r²SCAN", "program": "dft", "known_error": "In our tests on 74 crystals, 83 quadrupole couplings of various elements lay typically 10% from the measured ones, and within 25% four times in five, though small ones can be far off."}, "notes": ["The gradients are for atoms at rest. Vzz is the tensor's principal value of largest size. A coupling is the size of eQVzz/h, for the isotope's tabulated quadrupole moment Q (Stone, IAEA, INDC(NDS)-0833, 2021). A site's number counts its element's sites in the structure's order.", "The remaining notes are on the crystal's structure and ground state.", "A crystal with this formula and space group has been made, but this one began from another, predicted structure, and needn't have the same arrangement of atoms.", "The gap of an oxide of Zn, Cd, In or tetravalent Sn in r²SCAN is often half the real one."], "structure": {"cell": {"a": 3.223, "c": 20.989}, "sites": [["Zn", "2a", 0, 0, 0], ["Zn", "2b", "1/3", "2/3", 0.1251], ["Zn", "2b", "1/3", "2/3", 0.3749], ["Zn", "2b", "1/3", "2/3", 0.7501], ["O", "2a", 0, 0, 0.094], ["O", "2b", "1/3", "2/3", 0.2191], ["O", "2b", "1/3", "2/3", 0.469], ["O", "2b", "1/3", "2/3", 0.8439]], "relaxed_in": "r²SCAN", "starting_structure": "a calculated one from the Open Quantum Materials Database"}, "values": {"sites": {"Zn1": {"Vzz_1e21_V_per_m2": 0.14, "asymmetry": 0.0, "Vzz_axis": "along c (towards a neighbouring O)", "isotope": "67Zn", "quadrupole_coupling_size_MHz": 0.412, "highest_NQR_line_MHz": 0.124}, "Zn2": {"Vzz_1e21_V_per_m2": 0.164, "asymmetry": 0.0, "Vzz_axis": "along c (towards a neighbouring O)", "isotope": "67Zn", "quadrupole_coupling_size_MHz": 0.484, "highest_NQR_line_MHz": 0.145}, "Zn3": {"Vzz_1e21_V_per_m2": 0.118, "asymmetry": 0.0, "Vzz_axis": "along c (towards a neighbouring O)", "isotope": "67Zn", "quadrupole_coupling_size_MHz": 0.347, "highest_NQR_line_MHz": 0.104}, "Zn4": {"Vzz_1e21_V_per_m2": -0.04, "asymmetry": 0.0, "Vzz_axis": "along c (towards a neighbouring O)", "isotope": "67Zn", "quadrupole_coupling_size_MHz": 0.117, "highest_NQR_line_MHz": 0.035}, "O1": {"Vzz_1e21_V_per_m2": -0.085, "asymmetry": 0.0, "isotope": "17O", "quadrupole_coupling_size_MHz": 0.052, "highest_NQR_line_MHz": 0.016}, "O2": {"Vzz_1e21_V_per_m2": 0.036, "asymmetry": 0.0, "isotope": "17O", "quadrupole_coupling_size_MHz": 0.022, "highest_NQR_line_MHz": 0.007}, "O3": {"Vzz_1e21_V_per_m2": -0.082, "asymmetry": 0.0, "isotope": "17O", "quadrupole_coupling_size_MHz": 0.051, "highest_NQR_line_MHz": 0.015}, "O4": {"Vzz_1e21_V_per_m2": 0.037, "asymmetry": 0.0, "isotope": "17O", "quadrupole_coupling_size_MHz": 0.023, "highest_NQR_line_MHz": 0.007}}}, "ground_state": {"method": "r²SCAN", "program": "dft", "energy_above_hull_meV_per_atom": 7, "magnetic_order": "none"}, "notes_on_the_results": {"notes": ["The remaining notes are on the crystal's structure and ground state.", "The crystal lies 7 meV per atom above another structure of this formula, a measured one (COD 2300450) in space group P6_3mc too but with its atoms arranged differently."]}, "run_times": {"this_property": ["r²SCAN single point with electric field gradients (16 atoms, 288 k-points): 22 s on 4 vCPUs (Intel Xeon)."]}}